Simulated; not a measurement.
{"what": "Modifying a surface, as before an etch: added S, on bare CoSi₂(111), ending in a Si–Co–Si trilayer", "coverage": "14 S atoms in the cell, which is 12.8 per nm², or 14/9 for each (1×1) cell of the unreconstructed face", "series": "The coverage changes, through 1, 4, 9, 14 and 18 in the cell.", "method": "Plane-wave PAW DFT in our DFT code, with a smooth cutoff centred on 570 eV, a shifted 3×3 mesh, a dipole correction, and Gaussian smearing of 0.2 eV, extrapolated to zero. Slabs and gases were relaxed in r²SCAN+rVV10. RPBE and rev-vdW-DF2 are single points on the r²SCAN+rVV10 structures and lattice, and of those only rev-vdW-DF2 has dispersion. The cell keeps the untreated lattice, so a modified layer can be strained. Energies have no zero-point, thermal or spin–orbit terms, and none is a barrier. Each slab's energy had a search for lower electronic states, spin-polarised ones included. Each gas is the lowest of a few shapes, in each functional's own lowest spin, which needn't be the measured ground state.", "starting_surface": "Co₂₇Si₅₄, over 109.8 Å². The slab was cut from the bulk crystal, with 3 Si–Co–Si trilayers. The lowest is held at the bulk's places.", "search": "Basin hopping with short anneals, on the learned potentials PET-MAD-XS and PET-MAD-S (1.6), which have no spin, tried 10,377 structures, with the added atoms on the surface, in its bonds and beneath it. From the lowest, 200 more were tried on another learned potential. The lowest structures with other added elements were also tried here, first on a learned potential. The surface's own atoms could move, but none was added or lost. A structure didn't count if a molecule had come off, if two like added atoms had bonded, if one lay among the held atoms, or if it stood over 6 Å above the starting top. As that limit had refused lower structures here, a last search of 4,039 more, and then on the other potential, allowed 9 Å. DFT calculated 25 of them and relaxed 15, with PET-MAD-S choosing the optimiser's steps. DFT ranked them without spin, apart from the few that had a search for lower states, and then tried 18 of the others again with spin. The lowest in this cell needn't be the real surface's form, nor one that it can reach.", "known_errors": "This surface's values haven't been checked against measurements. On elemental metals, r²SCAN+rVV10 overbound 14 measured adatoms by a mean 12% of their bonds (0.41 eV), and RPBE erred by 5%. Against nine measured enthalpies of reactions among main-group gases, the bare electronic energies were off by a mean 2% (0.16 eV) in r²SCAN+rVV10, 8% in RPBE, 5% in rev-vdW-DF2 and 2% in HSE06. Against four of tungsten's fluorides, which also lack spin–orbit coupling, r²SCAN+rVV10 overbound by a mean 7% (0.9 eV). Removal energies haven't been checked against measurements, and aren't etch rates. They can jump by several eV between coverages, with how well the hole heals. Of about 1,600 whose remaining atoms another calculation also reached, a fifth were over 10% lower with the rest in its lowest known form. RPBE's removal energies can be far below the others'. In one test each on Si, TiN and HfO₂, relaxing the slabs in RPBE at its own volume raised them by 1, 5 and 19% (up to 0.65 eV), which closed under a fifth of that difference. A second search, twice as hard and from another seed, ended over 0.05 eV a cell above or below the first in 3 of 78 plain overlayers, and in 33 of 76 rebuilt layers. Those 33 differed by a median 3% of the mean reaction energy (0.04 eV), and four by over 10%. On the same structures and one k-point, VASP differed from our DFT code by a mean 0.7% in both 173 reaction energies (0.01 eV) and 100 removal energies (0.03 eV). Lower structures can still have been missed. A rebuilt layer's shift of levels depends on the structure that its search ended in, which all the methods share. In 76 such layers a second search moved it by a mean 22% (0.24 eV) in r²SCAN+rVV10, and by up to 2 eV, with a change of sign. It moved 78 plain overlayers' shifts by a mean 4%, and seven of those by 0.05 to 0.5 eV. ", "lowest_structure_in_r²SCAN+rVV10": "Back bonds broken in the cell: 11. Added atoms that lie beneath a neighbour: 4. Atoms other than H, N, O, S and halogens that lie over 1.2 Å from the starting places that they best match: 4 Si (up to 7.0 Å; 4 lifted by over 1.5 Å, and at most 5.1).", "reaction_energies_eV (negative is downhill)": [{"reaction": "1/2 S₂(g) → S(surface)", "mean_from_the_starting_surface": {"r²SCAN+rVV10": -1.82, "RPBE": -1.31, "rev-vdW-DF2": -1.7}, "methods_on_its_sign": "they agree", "mean_from_9_to_14_in_the_cell": {"r²SCAN+rVV10": -1.18, "RPBE": -0.76, "rev-vdW-DF2": -1.14}}, {"reaction": "S(g) → S(surface)", "mean_from_the_starting_surface": {"r²SCAN+rVV10": -4.24, "RPBE": -3.65, "rev-vdW-DF2": -4.16}, "methods_on_its_sign": "they agree"}, {"reaction": "H₂S(g) → S(surface) + H₂(g)", "mean_from_the_starting_surface": {"r²SCAN+rVV10": -1.0, "RPBE": -0.55, "rev-vdW-DF2": -0.93}, "methods_on_its_sign": "they agree"}], "taking_off_an_atom": {"about": "The energy to take one atom of the surface into the gas, alone or with ligands from within 5 Å. PET-MAD-S ranked up to 12 unlike atoms that have enough within that reach, mostly with only their own and the nearest others, and DFT relaxed what the easiest of those left behind. That had no further search, so each value is an upper bound on its reaction's energy in this cell. A lone atom was taken from a modified site. Bonds and moves are net changes, since a like atom can drop into the hole. Only these products were tried.", "from_this_surface": [{"leaves_as": "Co(g)", "its_unpaired_electrons_in_r²SCAN+rVV10": 3, "energy_eV": {"r²SCAN+rVV10": 5.9, "RPBE": 5.14, "rev-vdW-DF2": 6.14}, "methods_on_the_sign": "they agree", "bonds_cut": {"Co–Si": 6, "Co–S": 2}, "net_bonds_gained_by_the_rest": {"Si–S": 1}, "atoms_tried": 8, "largest_move_of_the_rest_Å": 0.28}, {"leaves_as": "SiS(g)", "its_unpaired_electrons_in_r²SCAN+rVV10": 0, "energy_eV": {"r²SCAN+rVV10": 3.29, "RPBE": 2.07, "rev-vdW-DF2": 2.74}, "methods_on_the_sign": "they agree", "bonds_cut": {"Si–S": 5}, "net_bonds_gained_by_the_rest": {"Si–S": 1}, "its_ligands": "It had 1 of its 1 ligand, but by the net change it left 1 of those behind, and took 1 from other atoms.", "atoms_tried": 4, "largest_move_of_the_rest_Å": 1.23}], "from_the_starting_surface": [{"leaves_as": "Co(g)", "its_unpaired_electrons_in_r²SCAN+rVV10": 3, "energy_eV": {"r²SCAN+rVV10": 6.18, "RPBE": 5.77, "rev-vdW-DF2": 6.63}, "methods_on_the_sign": "they agree", "bonds_cut": {"Co–Si": 7}, "atoms_tried": 1, "largest_move_of_the_rest_Å": 0.15}]}, "the_modified_layer": {"about": "All in r²SCAN+rVV10, as means over each group. For the surface's own atoms, two numbers are the values before and after the modification. Bonds are judged by distance. A back bond joins two of the starting surface's atoms, other than H and terminal groups, and counts as broken once it's 25% longer or another atom has gone into it. ICOHP (more negative for a stronger covalent bond, and not a bond energy) and the bond order ICOBI come from our DFT code's own, still provisional projection, and compare only between bonds of the same elements. Bader's charges are left out where their basins are in doubt. Löwdin's depend on the projection, and show only trends.", "added_atoms": [{"atoms": "4 S, bonded to 3 Co", "height_over_those_Å": 0.65, "Bader_charge_e": -0.64, "Löwdin_charge_e": -0.17, "S–Co": {"length_Å": 2.217, "range_Å": [2.09, 2.3], "ICOHP_eV": -2.28, "ICOBI": 0.34}}, {"atoms": "3 S, bonded to 2 Si", "height_over_those_Å": 0.88, "Bader_charge_e": -1.32, "Löwdin_charge_e": -0.24, "S–Si": {"length_Å": 2.143, "range_Å": [2.09, 2.2], "ICOHP_eV": -6.47, "ICOBI": 0.9}}, {"atoms": "3 S, bonded to 1 Co and 2 Si, with at least one of those over 0.6 Å above it", "height_over_those_Å": 0.98, "Bader_charge_e": -1.24, "Löwdin_charge_e": -0.19, "S–Co": {"length_Å": 2.443, "range_Å": [2.39, 2.5], "ICOHP_eV": -1.24, "ICOBI": 0.2}, "S–Si": {"length_Å": 2.178, "range_Å": [2.14, 2.21], "ICOHP_eV": -5.99, "ICOBI": 0.81}}, {"atoms": "2 S, bonded to 1 Co and 2 Si", "height_over_those_Å": 1.32, "Bader_charge_e": -1.16, "Löwdin_charge_e": -0.19, "S–Si": {"length_Å": 2.209, "range_Å": [2.17, 2.28], "ICOHP_eV": -5.37, "ICOBI": 0.76}, "S–Co": {"length_Å": 2.387, "range_Å": [2.36, 2.42], "ICOHP_eV": -1.48, "ICOBI": 0.26}}, {"atoms": "1 S, bonded to 1 Si", "height_over_those_Å": 1.39, "Bader_charge_e": -1.25, "Löwdin_charge_e": -0.38, "S–Si": {"length_Å": 1.946, "ICOHP_eV": -10.16, "ICOBI": 1.69}}, {"atoms": "1 S, bonded to 3 Si, with at least one of those over 0.6 Å above it", "height_over_those_Å": -0.79, "Bader_charge_e": -1.36, "Löwdin_charge_e": -0.17, "S–Si": {"length_Å": 2.277, "range_Å": [2.2, 2.42], "ICOHP_eV": -4.62, "ICOBI": 0.64}}], "lowest_and_highest_added_atom_over_the_starting_top_Å": [-0.09, 6.49], "mean_distance_to_the_nearest_like_added_atom_Å": {"S": 3.26}, "the_surface's_atoms": [{"atoms": "2 Co, bonded to 1 S of the added atoms", "rise_Å": -0.02, "Bader_charge_e": [-1.02, -0.79], "change_of_Löwdin_charge_e": 0.02, "back_bonds_an_atom": {"before": 7.0, "kept": 6.5, "broken": 0.5}, "kept_back_bonds": {"to": "Si", "length_Å": [2.289, 2.313], "ICOHP_eV": [-2.03, -1.92], "ICOBI": [0.345, 0.325]}}, {"atoms": "6 Co, bonded to 2 S of the added atoms", "rise_Å": 0.05, "Bader_charge_e": [-1.02, -0.5], "change_of_Löwdin_charge_e": 0.06, "back_bonds_an_atom": {"before": 7.0, "kept": 5.7, "broken": 1.3}, "kept_back_bonds": {"to": "Si", "length_Å": [2.292, 2.327], "ICOHP_eV": [-1.97, -1.81], "ICOBI": [0.331, 0.317]}}, {"atoms": "1 Co, bonded to 3 S of the added atoms", "rise_Å": 0.08, "Bader_charge_e": [-1.03, -0.28], "change_of_Löwdin_charge_e": 0.1, "back_bonds_an_atom": {"before": 7.0, "kept": 5.0, "broken": 2.0}, "kept_back_bonds": {"to": "Si", "length_Å": [2.295, 2.352], "ICOHP_eV": [-1.91, -1.71], "ICOBI": [0.317, 0.309]}}, {"atoms": "5 Si, bonded to 1 S of the added atoms", "rise_Å": -0.1, "Bader_charge_e": [0.41, 0.89], "change_of_Löwdin_charge_e": 0.18, "back_bonds_an_atom": {"before": 3.0, "kept": 3.0, "new": {"Si": 1.0}}, "kept_back_bonds": {"to": "Co", "length_Å": [2.264, 2.275], "ICOHP_eV": [-2.43, -2.06], "ICOBI": [0.438, 0.344]}}, {"atoms": "1 lifted Si, bonded to 3 S of the added atoms", "rise_Å": 1.51, "Bader_charge_e": [0.41, 1.86], "change_of_Löwdin_charge_e": 0.57, "back_bonds_an_atom": {"before": 3.0, "kept": 1.0, "broken": 2.0}, "kept_back_bonds": {"to": "Co", "length_Å": [2.266, 2.323], "ICOHP_eV": [-2.42, -2.15], "ICOBI": [0.438, 0.393]}}, {"atoms": "3 lifted Si, bonded to 4 S of the added atoms", "rise_Å": 3.59, "Bader_charge_e": [0.41, 2.61], "change_of_Löwdin_charge_e": 0.86, "back_bonds_an_atom": {"before": 3.0, "kept": 0.0, "broken": 3.0}}], "broken_back_bonds_in_the_cell": 11}, "levels_eV": {"work_function_before_and_after": {"r²SCAN+rVV10": [5.33, 5.88], "RPBE": [5.05, 5.66], "rev-vdW-DF2": [5.3, 5.88]}, "its_change": {"r²SCAN+rVV10": 0.55, "RPBE": 0.61, "rev-vdW-DF2": 0.58}}, "other_structures": {"others_that_r²SCAN+rVV10_relaxed_to_within_0.01_to_0.2_eV_a_cell": 0, "some_with_other_sites_or_bonds (which needn't be the next lowest)": [{"r²SCAN+rVV10_energy_above_this_one_eV_a_cell": 0.56, "added_atoms": "7 S bonded to 1 Co and 2 Si, with at least one of those over 0.6 Å above it; 3 S bonded to 3 Co; 2 S bonded to 1 Si; 2 S bonded to 2 Si. Broken bonds of the surface's own: 12."}, {"r²SCAN+rVV10_energy_above_this_one_eV_a_cell": 0.75, "added_atoms": "4 S bonded to 2 Si; 3 S bonded to 1 Co and 2 Si, with at least one of those over 0.6 Å above it; 3 S bonded to 3 Co; 1 S bonded to 1 Co and 2 Si; 1 S bonded to 1 Si; 1 S bonded to 2 Co and 2 Si, with at least one of those over 0.6 Å above it; 1 S bonded to 3 Si, with at least one of those over 0.6 Å above it. Broken bonds of the surface's own: 12."}]}, "structure": {"about": "Relaxed in r²SCAN+rVV10, in Cartesian Å, and without its 36 deepest atoms.", "cell": [[11.259, 0.0, 0.0], [-5.629, 9.75, 0.0], [0.0, 0.0, 27.0]], "added": ["S 4.71 3.53 16.08", "S 6.58 0.89 14.47", "S 7.66 4.26 14.17", "S 3.49 0.21 12.98", "S 5.20 3.01 12.39", "S 1.03 9.33 11.35", "S 6.70 5.86 11.23", "S -4.94 9.11 11.22", "S 8.59 2.70 11.21", "S 1.40 2.55 11.17", "S -1.65 5.49 9.69", "S 1.92 5.49 9.61", "S 3.65 8.57 9.60", "S 3.88 2.26 9.50"], "others": ["Si 5.95 2.99 14.68", "Si 5.51 0.84 12.68", "Si 7.16 3.98 12.16", "Si 2.53 0.58 11.10", "Si -0.14 8.68 9.59", "Si 0.00 2.12 9.55", "Si -3.79 8.52 9.48", "Si 7.46 2.18 9.41", "Si 5.60 5.31 9.40", "Co 3.58 0.09 9.09", "Co -1.83 3.35 9.07", "Co -3.60 6.36 9.04", "Co 5.50 9.67 9.02", "Co 1.84 9.74 9.02", "Co 1.95 3.27 9.00", "Co 0.05 6.52 8.87", "Co 3.74 6.48 8.84", "Co 5.59 3.17 8.73", "Si 9.34 1.13 8.15", "Si -1.87 7.60 8.13", "Si 0.04 4.27 8.12", "Si 5.70 7.47 8.11", "Si 5.58 0.95 8.10", "Si 1.74 1.06 8.09", "Si 1.82 7.65 8.08", "Si 7.48 4.27 8.04", "Si 3.73 4.36 8.01", "Si -1.86 3.26 6.65", "Si 5.59 9.72 6.64", "Si 3.71 0.01 6.64", "Si -3.72 6.46 6.63", "Si 7.50 0.01 6.63", "Si 1.89 3.24 6.62", "Si 0.01 6.51 6.57", "Si 3.76 6.50 6.55", "Si 5.65 3.26 6.47", "Co 9.38 1.09 5.90", "Co 0.01 4.34 5.89", "Co -1.88 7.59 5.89", "Co 5.66 7.56 5.88", "Co 5.61 1.07 5.87", "Co 1.83 1.08 5.86", "Co 1.90 7.60 5.85", "Co 7.54 4.33 5.82", "Co 3.75 4.33 5.81"]}, "run_times": ["r²SCAN+rVV10 relaxation of the starting surface in our DFT code, with other functionals' single points (81 atoms): 1,165 s on 16 vCPUs (AMD EPYC).", "r²SCAN+rVV10 relaxations of a gas in our DFT code, with other functionals' single points, 6 runs (1 to 3 atoms): 29 to 671 s each on 8 vCPUs (AMD EPYC).", "relaxations with the treatment undone, on the learned potential PET-MAD-S (1.6): 21 s on 32 vCPUs (AMD EPYC 9755).", "r²SCAN+rVV10 relaxations of the surfaces that products leave behind, in our DFT code, with other functionals' single points, 2 runs (80 to 94 atoms): 651 to 3,018 s each on 32 vCPUs (AMD EPYC 9755, Intel Xeon).", "basin hopping on the learned potentials PET-MAD-XS and PET-MAD-S (1.6), 3 runs (95 atoms): 1,798 to 3,272 s each on 16 vCPUs (AMD EPYC, Intel Xeon).", "random changes to structures, with no calculation, 2 runs: 6 to 10 s each on 4 vCPUs (AMD EPYC, Intel Xeon).", "relaxations with a learned potential, and not DFT, 4 runs (95 atoms): 1 to 31 s each on one shared H100.", "r²SCAN+rVV10 relaxations of a coverage's candidates in our DFT code, with other functionals' single points, 4 runs (95 atoms): 1,610 to 7,882 s each on 32 vCPUs (AMD EPYC, AMD EPYC 9755, Intel Xeon)."]}